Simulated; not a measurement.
{"formula": "La3CoAl3Sn2", "space_group": "P-62m", "property": "magnetic ground state among collinear orders", "method": {"name": "r²SCAN", "program": "dft", "known_error": "On metals of V to Ni other than oxides and halides in our tests, it told rightly whether a magnet has a net moment or is an antiferromagnet in 82 of 96, made strong magnets' net moments 14% too large on average, and gave moments to 13 of 22 that have no magnetic order. Its competing phases and elements may have used any of our builds. Put on one zero, their energies agreed within 0.13 meV per atom in nine of ten, but about one magnetic run in fifty ended in another state."}, "notes": ["The moments are spins alone, and a site's is that within a sphere whose radius is about 0.4 of its atom's shortest bond.", "The values with spin–orbit coupling rest on a further run, with no atom moved and the spins started along c. All the others leave it out.", "r²SCAN puts the magnetic metals Cr, Fe and Co too low in energy beside many of their compounds, so one that has been made can seem unstable, most of all where that element is among its competing phases.", "Plain r²SCAN's moments in the antiferromagnetic metals that we tested were about right where the measured ones are large, but 1 to 2 μB too high where those are about 2 μB or less. Plain r²SCAN also gives moments, small or large, to many metals that have no magnetic order."], "caution": "Some of these results are doubtful; see the notes after them.", "structure": {"cell": {"a": 7.535, "c": 4.501}, "sites": [["La", "3f", 0.3832, 0, 0], ["Co", "1a", 0, 0, 0], ["Al", "3g", 0.7888, 0, 0.5], ["Sn", "2d", "1/3", "2/3", 0.5]], "relaxed_in": "r²SCAN", "starting_structure": "a calculated one from the Alexandria database"}, "values": {"magnetic_order": "antiferromagnetic", "kind_of_order_is_decided_in_this_method": true, "net_moment_μB_per_formula_unit": 0.0, "site_moments_μB": {"La": [0.03, -0.03], "Co": [1.22, -1.22]}, "with_spin_orbit": {"sizes_of_spin_moments_μB": {"Co": 1.21}}, "without_it_on_the_same_k_points": {"sizes_of_spin_moments_μB": {"Co": 1.22}}, "list_of_orders": [{"order": "the ground state's order (spins opposed in half of the Co–Co pairs at 4.51 Å and 1/3 at 7.52 Å)", "energy_meV_per_magnetic_atom": -1.8}, {"order": "parallel spins (1.0 μB on Co)", "energy_meV_per_magnetic_atom": 0}, {"order": "spins opposed in all of the Co–Co pairs at 4.51 Å and none at 7.52 Å", "energy_meV_per_magnetic_atom": 1.7}, {"order": "spins opposed in all of the Co–Co pairs at 4.51 Å and 2/3 at 7.52 Å", "energy_meV_per_magnetic_atom": 9.4}]}, "ground_state": {"method": "r²SCAN", "program": "dft", "energy_above_hull_meV_per_atom": 121}, "notes_on_the_results": {"notes": ["By their coarse meshes of k-points, the list's energies can be several meV off.", "Spins are opposed in half of the Co–Co pairs at 4.50 Å. The spins form (101) layers 3.7 Å apart, two up and two down.", "This is the lowest state found from six collinear starts. The list's distances and energies, per Co, are from rougher runs with fewer k-points, on the structure relaxed from parallel spins. With the two compared states relaxed and with the full k-points, this state lies 14.8 meV per Co below parallel spins. The list leaves out further states, from +21 up.", "In its magnetic order, a distortion shifts atoms by up to 0.06 Å, which is averaged out in the structure that is given."]}}